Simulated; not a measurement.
{"formula": "Y12Fe5C15", "space_group": "P-62m", "property": "relaxed structure and formation energy", "method": {"name": "r²SCAN", "program": "dft", "known_error": "On magnetic metals in our tests, it missed measured formation enthalpies by 0.08 eV per atom and volumes by 2% on average. Its competing phases and elements may have used any of our builds. Put on one zero, their energies agreed within 0.13 meV per atom in nine of ten, but about one magnetic run in fifty ended in another state."}, "notes": ["A learned potential took the relaxation's first steps, and DFT finished it. No distortion of lower symmetry was looked for, except any that an order of spins or orbitals brings, so the crystal may be unstable against one.", "The hull is built from a list of measured and predicted phases of these elements, in the same method. Most of those were relaxed by a learned potential and then loosely by DFT, which in a few left the potential's cell as it was.", "In our tests the cohesive energies of 22 transition metals missed by 0.4 eV per atom on average, and a compound carries its elements' errors in proportion.", "The states at the Fermi level are averaged over about 0.1 eV.", "A label such as Y1 counts that element's sites, in the structure's order.", "The formation energy is relative to hcp Y (ferromagnetic in r²SCAN, unlike the real metal; the moments lower that metal by about 40 meV per Y atom), ferromagnetic bcc Fe and graphite.", "Our list of phases has no other structure of this formula, so none was compared.", "r²SCAN puts the magnetic metals Cr, Fe and Co too low in energy beside many of their compounds, so one that has been made can seem unstable, most of all where that element is among its competing phases. In our tests, the formation energies of CoSb, Co₂P, Zr₂Co, HfCo₂, FeGe, FeSi and Cr₃Si lay about 0.1 to 0.2 eV per atom above measured ones, but those of Pt's alloys with Cr or Fe (CrPt₃, FePt, FePt₃ and Fe₃Pt) lay about as far below.", "r²SCAN can give a metal moments that are too large, or that the real one lacks, and can choose the wrong order."], "caution": "Some of these results are doubtful; see the notes after them.", "values": {"formation_energy_eV_per_atom": -0.403, "energy_above_hull_meV_per_atom": 0, "cohesive_energy_eV_per_atom": 6.25, "band_gap_eV": 0.0, "states_at_fermi_level_per_eV_per_atom": 0.27, "unenhanced_sommerfeld_coefficient_mJ_per_K2_per_mol_of_atoms": 0.64, "density_g_per_cm3": 5.29, "volume_Å3_per_atom": 14.97, "magnetic_order": "antiferromagnetic", "kind_of_order_is_decided_in_this_method": true, "net_moment_μB_per_formula_unit": 0.0, "dimensions_of_bonding": 3, "is_polar": false, "nearest_neighbours_Å": {"C–C": 1.34, "Fe–C": 1.77, "Y–C": 2.39}, "neighbours": {"Y1": "4 C (2 at 2.49 and 2 at 2.53 Å), 4 Fe at 3.21 Å and 4 Y at 3.43 Å", "Y2": "8 C at 2.54 to 2.77 Å and 2 Fe at 3.10 Å", "Y3": "6 C at 2.39 to 2.81 Å, 3 Fe (1 at 2.99 and 2 at 3.21 Å) and 5 Y (1 at 3.35, 2 at 3.41 and 2 at 3.43 Å)", "Fe1": "3 C at 1.79 Å and 9 Y (3 at 3.10 and 6 at 3.21 Å)", "Fe2": "3 C (1 at 1.77 and 2 at 1.90 Å), 2 Fe at 2.81 Å and 6 Y (2 at 2.99 and 4 at 3.21 Å)", "C1": "2 Fe at 1.90 Å (96° apart) and 4 Y (2 at 2.39 and 2 at 2.53 Å)", "C2": "1 C at 1.34 Å and 6 Y (2 at 2.54, 2 at 2.56 and 2 at 2.81 Å)", "C3": "1 C at 1.34 Å, 1 Fe at 1.77 Å (C–C–Fe 180°) and 4 Y (2 at 2.44 and 2 at 2.77 Å)", "C4": "1 Fe at 1.79 Å and 5 Y at 2.49 to 2.75 Å"}, "lowest_mixture_of_other_formulas": [{"formula": "Y3C4", "space_group": "P4/mnc", "share_of_atoms": 0.787, "formation_energy_eV_per_atom": -0.475, "structure_is_from": "the Materials Project"}, {"formula": "Fe", "share_of_atoms": 0.156}, {"formula": "Y2C", "space_group": "R-3m", "share_of_atoms": 0.056, "formation_energy_eV_per_atom": -0.418, "structure_is_from": "the Materials Project"}], "energy_above_that_mixture_meV_per_atom": -6}, "structure": {"cell": {"a": 10.453, "c": 5.063}, "sites": [["Y", "3f", 0.2098, 0, 0], ["Y", "3f", 0.5678, 0, 0], ["Y", "6k", 0.1851, 0.4546, 0.5], ["Fe", "2c", "1/3", "2/3", 0], ["Fe", "3g", 0.8448, 0, 0.5], ["C", "3g", 0.1993, 0, 0.5], ["C", "3g", 0.5474, 0, 0.5], ["C", "3g", 0.6755, 0, 0.5], ["C", "6j", 0.1938, 0.4757, 0]], "relaxed_in": "r²SCAN", "before_relaxation": {"source": "a calculated one from the Alexandria database", "space_group": "P-62m", "cell": {"a": 10.457, "c": 5.067}, "sites": [["Y", "3f", 0.2081, 0, 0], ["Y", "3f", 0.5657, 0, 0], ["Y", "6k", 0.1842, 0.4542, 0.5], ["Fe", "2c", "1/3", "2/3", 0], ["Fe", "3g", 0.8444, 0, 0.5], ["C", "3g", 0.1966, 0, 0.5], ["C", "3g", 0.5474, 0, 0.5], ["C", "3g", 0.6758, 0, 0.5], ["C", "6j", 0.1923, 0.4759, 0]]}}, "notes_on_the_results": {"notes": ["Through its 4 C, Y1 shares edges with 5 Y, and corners with 4 Y (Y–C–Y 97 to 175°) and 6 Fe. Through its 8 C, Y2 shares faces with 4 Y, edges with 7 Y and 2 Fe, and corners with 6 Y and 2 Fe. Through its 6 C, Y3 shares faces with 2 Y, edges with 6 Y and 1 Fe, and corners with 6 Y (Y–C–Y 79 to 171°) and 3 Fe. Through its 3 C, Fe1 shares edges with 3 Y, and corners with 9 Y. Through its 3 C, Fe2 shares edges with 2 Y, and corners with 8 Y and 2 Fe (Fe–C–Fe 96°).", "The relaxed crystal is itself among the listed phases, one from Alexandria.", "A non-collinear magnetic order, of which none was calculated, is likely to be lower.", "In its magnetic order, a distortion shifts atoms by up to 0.03 Å, which is averaged out in the structure that is given."]}, "run_times": {"relaxation_and_ground_state": ["The learned potential PET-OMat, first guess at the structure, which DFT may not use (32 atoms): 11 s on 4 vCPUs (Intel Xeon).", "r²SCAN single point, 5 runs (spin-polarised): from 49 s (32 atoms, 128 k-points, light settings) to 7.5 min (32 atoms, 250 k-points) on 4 vCPUs, summing to 16 min.", "r²SCAN single point, 4 runs (64 atoms, spin-polarised, light settings): from 99 s to 3.4 min (both of those: 4×4×4 k-mesh) on 16 vCPUs, summing to 9.3 min.", "r²SCAN single point, 2 runs (64 atoms, spin-polarised, light settings): 6 s (64 k-points) and 7 s (4×4×4 k-mesh) on one H100 GPU.", "r²SCAN relaxation (32 atoms, 128 k-points, spin-polarised, 6 steps): 3.3 min on 4 vCPUs (Intel Xeon 6975P-C).", "r²SCAN single point, 17 runs: from 22 s (32 atoms, 112 k-points, spin-polarised, light settings) to 4.4 min (32 atoms, 360 k-points, spin-polarised) on 16 vCPUs, summing to 24 min.", "r²SCAN relaxation, 3 runs (spin-polarised): from 2.4 min (32 atoms, 128 k-points, 5 steps) to 5.9 min (32 atoms, 128 k-points, 6 steps) on 16 vCPUs, summing to 11 min.", "r²SCAN single point with band energies (64 atoms, 180 k-points, bands at 88 k-points, spin-polarised): 5.8 min on 16 vCPUs (AMD EPYC).", "Together these used 15 vCPU-hours and 13 s of an H100."]}}